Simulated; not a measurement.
{"formula": "Na3Sn2ClF6", "space_group": "R-3c", "property": "point defect", "of": {"defect": "Cl on F's site"}, "method": {"name": "r²SCAN supercell at one k-point, searched from several starting structures in PBEsol, corrected for its size, and set against HSE06's band edges", "program": "VASP 6.6.1, with our DFT code for the band edges and the permittivity, and pydefect 0.10.1 for the correction"}, "notes": ["Charges from +2 to −2 were calculated, in a supercell of 72 atoms whose images lie 9.9 Å apart. There, at one mean-value k-point, away from Γ, VASP relaxed 19 defect structures with PBEsol, and then, with r²SCAN, the best at each charge that the defect held. A relaxation stops, often at its first step in the second functional, once it is predicted to gain under 4 meV more in the first or 8 meV in the second, and that gain is counted. One that runs out of steps may have up to 50 meV left. The size correction (after Kumagai and Oba) uses a static permittivity of 6.1 to 13.3 by axis.", "The band edges are HSE06's, by our DFT code, 4.2 eV apart. Aligned by the mean electrostatic potential, HSE06's valence-band top lies 0.42 eV below r²SCAN's, and its conduction-band bottom 0.16 eV above r²SCAN's, whose gap is 3.65 eV with the supercell's settings. These values leave out spin–orbit coupling, which narrows the ground state's gap by 0.02 eV. Unless it is said below, a deep level stays put while those edges move, so its depth changes by that edge's shift.", "An electron that might trap itself beside it wasn't sought. Only the nearest neighbours are listed, so longer bonds may be left out.", "The remaining notes are on the crystal's structure and ground state.", "The gap of a halide in r²SCAN is typically 25 to 35% too narrow, by our tests."], "caution": "Some of these results are doubtful; see the notes after them.", "structure": {"cell": {"a": 5.722, "c": 42.993}, "sites": [["Na", "6b", 0, 0, 0], ["Na", "12c", 0, 0, 0.1844], ["Sn", "12c", 0, 0, 0.1081], ["Cl", "6a", 0, 0, 0.25], ["F", "36f", 0.0434, 0.418, 0.3069]], "relaxed_in": "r²SCAN", "starting_structure": "a calculated one from the Materials Cloud three-dimensional crystals database, as copied in the data set Massive Atomic Diversity"}, "values": {"stable_charges": null, "transition_levels": null, "formation_energy_with_fermi_level_at_valence_band_top_eV": null, "formation_energy_with_fermi_level_in_mid_gap_eV": null}, "ground_state": {"method": "r²SCAN", "program": "our DFT code", "energy_above_hull_meV_per_atom": 0, "magnetic_order": "none"}, "notes_on_the_results": {"notes": ["The defect's levels aren't settled, since at a charge of +2 a run didn't finish or didn't settle.", "The study goes on without counting those runs of the defect, so none of the numbers below is settled. As the Fermi level rises through the gap, the defect's charge goes from +2 to +1, then 0, then −2. (+2/+1) isn't settled: it comes out 0.72 eV above the valence-band top and 3.51 eV below the conduction-band bottom, but would move towards the trapped hole's level by as much as that one is too deep. The crossing (+2/0) doesn't depend on that, and lies 1.17 eV above the valence-band top. (+1/0) lies 1.62 eV above the valence-band top and 2.61 eV below the conduction-band bottom: its hole traps itself on a single Sn (one with 3 F neighbours). That comes from the closed shell's own orbital, counted from the band edge, which avoids the self-interaction that spreads such a carrier. This level moves with that edge, so HSE06's shift is no part of its depth. In our tests a carrier that spreads this far over its neighbours came out 0.2 to 0.3 eV too deep in a cell of the usual size. This study doesn't try the perfect crystal, which may trap a hole as deeply by itself. (0/−2) lies 3.55 eV above the valence-band top and 0.68 eV below the conduction-band bottom. It takes more than one electron at once, but there the charge −1 lies 0.05 eV higher, so near that a negative U isn't shown.", "At a charge of 0, it has 1 Sn at 2.54 Å, 3 Na at 2.62 to 2.92 Å and 2 F at 3.08 Å, where F had 1 Sn at 2.08 Å, 3 Na at 2.27 to 2.45 Å and 2 F at 2.69 Å, and lies 0.5 Å off the site. At a charge of +2, it has 1 Sn at 2.40 Å and 1 Na at 3.07 Å, where F had 1 Sn at 2.08 Å and 3 Na at 2.27 to 2.45 Å (of which 2 Na are now 4.05 Å away), and lies 1.9 Å off the site, and one Sn atom has moved 1.4 Å away from the defect's site. At a charge of −2, it has 3 Na at 2.57 to 2.80 Å, 1 Sn at 2.69 Å and 2 F at 3.06 to 3.13 Å, where F had 1 Sn at 2.08 Å, 3 Na at 2.27 to 2.45 Å and 2 F at 2.69 Å, and lies 0.6 Å off the site, and one Sn atom has moved 1.1 Å away from the defect's site. At a charge of +1 the defect has the trapped hole. 45% of its orbital is on one Sn, with 27% in all on two Cl nearby. The Sn's 3 bonds to F, of 2.09 to 2.13 Å, shorten by 0.05 Å. Farther out, two Cl at 3.05 to 3.41 Å move most, by 0.65 to 0.81 Å.", "Formation energy, not settled: 0.57 eV with the Fermi level in mid-gap (−1.77 eV at the valence-band top and −0.79 eV at the conduction-band bottom), under the conditions of growth that favour the defect most, with chemical potentials, counted from the elements at 0 K, of −1.74 eV for Cl and −3.55 eV for F, in equilibrium with solid NaCl from the Materials Project and solid NaSn₂F₅ from the Materials Project. Under the conditions that favour it least, it costs 0.13 eV more. Where the energy is below zero, the defect would form until it had moved the Fermi level.", "At a charge of +1 the defect can capture an electron from the conduction-band bottom, which frees 2.61 eV. Its luminescence isn't settled, since its levels aren't, so these numbers are only for information. The atoms then move, by 7.7 amu^½ Å in mass-weighted distance, and give 1.46 eV to phonons, so the emission peaks at 1.14 eV. Of that relaxation, 0.35 eV is the correction for the cell's size, mostly for the ions' polarisation beyond it. The motion and its forces are only those within the cell. By the forces that set off that motion, the phonons' mean energy is 37 meV, and so the Huang–Rhys factor is 40. That makes the band 0.55 eV wide at half its height in the cold, and 0.70 eV at 300 K. The two states' parabolas cross 0.22 eV up, which is the classical barrier to capture without light. Any error in HSE06's gap passes into these energies.", "At a charge of +2 at least one starting structure didn't settle, or rearranged the whole cell, and is left out."], "on_the_method": {"known_error": "This sort of defect wasn't checked systematically, but donors' levels deeper than 0.1 eV were 0.4 eV from measured ones on average, and anion vacancies' 0.6 eV; formation energies were 0.5 eV off for Schottky and Frenkel pairs, nearly all in halides, and a like calculation of neutral oxygen vacancies was 0.8 eV off."}}, "run_times": {"this_property": ["Our DFT code, r²SCAN single point (24 atoms, 32 k-points): 11 s on 4 vCPUs (AMD EPYC).", "Our DFT code, HSE06 single point with band energies (24 atoms, 16 k-points, bands at 2 k-points): 75 s on 16 vCPUs (AMD EPYC).", "Our DFT code, r²SCAN single point with band energies (24 atoms, 50 k-points, bands at 4 k-points): 13 s on 4 vCPUs (AMD EPYC).", "Our DFT code, r²SCAN DFPT Γ-point phonons, permittivity and Born charges with their ground state (24 atoms, 32 k-points, further k-points of its own for the field's response): 70 s on 16 vCPUs (AMD EPYC).", "pydefect, finite-size charge corrections, 25 runs: 2 to 6 s each on 4 vCPUs (Intel Xeon), summing to 78 s.", "Its runs, timed or not, include those on the perfect crystal, and any on an element, but not those behind its hull of competing phases."]}}